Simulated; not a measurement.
{"formula": "Lu3TaO7", "space_group": "P-1", "property": "electronic permittivity and Born charges", "method": {"name": "HSE06 perturbation theory, with the ions held, on the structure from r²SCAN", "program": "dft", "known_error": "In our tests of HSE06 on 19 crystals without moments, the electronic permittivity was typically 2% from the measured one, and at worst 35% too low."}, "notes": ["The indices and the reflectance, at normal incidence, hold well below the gap and above the vibrations, and the polarisability is by Clausius and Mossotti's relation. A single permittivity is a mean over directions, and the single index and the reflectance follow from the mean electronic permittivity. The principal indices are listed lowest first, and the birefringence is their spread.", "Tensors have x along a and y in the plane of a and b, and a Born tensor is that of the atom at its site's listed position, with a row for each direction of the field. An element's sites are numbered in the structure's order.", "The structure's stability wasn't tested in HSE06.", "The values leave out spin–orbit coupling.", "The remaining notes are on the crystal's structure and ground state.", "In a wide-gap oxide of Ti, V, Nb, Ta, Mo or W, the gap in r²SCAN is typically 0 to 15% below the measured edge of absorption, by our tests.", "With spin–orbit coupling a gap in r²SCAN is usually too narrow, so it needn't be nearer the real one than the gap without."], "caution": "Some of these results are doubtful; see the notes after them.", "structure": {"cell": {"a": 6.235, "b": 6.353, "c": 7.437, "alpha": 73.27, "beta": 89.65, "gamma": 82.18}, "sites": [["Lu", "2i", 0.2647, 0.4613, 0.3851], ["Lu", "2i", 0.2681, 0.4525, 0.8939], ["Lu", "2i", 0.4549, 0.9926, 0.7492], ["Ta", "1a", 0, 0, 0], ["Ta", "1b", 0, 0, 0.5], ["O", "2i", 0.0734, 0.6635, 0.1096], ["O", "2i", 0.0797, 0.6753, 0.5471], ["O", "2i", 0.095, 0.9513, 0.7629], ["O", "2i", 0.2939, 0.0684, 0.0204], ["O", "2i", 0.2944, 0.0735, 0.4465], ["O", "2i", 0.4448, 0.3457, 0.6659], ["O", "2i", 0.463, 0.3605, 0.1593]], "relaxed_in": "r²SCAN", "starting_structure": "a guess, made by putting other elements into another crystal's structure, and relaxing or resizing it with learned potentials"}, "values": {"electronic_permittivity": 4.05, "refractive_index": 2.01, "principal_refractive_indices": [1.985, 2.004, 2.045], "birefringence": 0.061, "reflectance_below_the_gap": 0.113, "electronic_polarisability_Å3_per_formula_unit": 16.8, "electronic_permittivity_tensor": [[4.03, 0.11, -0.04], [0.11, 4.11, 0], [-0.04, 0, 4.0]], "born_charges_e": [{"site": "Lu1", "mean": 3.81, "tensor": [[3.73, 0.12, -0.11], [-0.05, 3.77, 0.08], [-0.08, 0.05, 3.92]]}, {"site": "Lu2", "mean": 3.73, "tensor": [[3.75, 0.51, -0.1], [0.4, 3.75, 0.08], [-0.03, 0.12, 3.68]]}, {"site": "Lu3", "mean": 3.82, "tensor": [[3.91, -0.44, 0.12], [-0.28, 3.92, -0.11], [0.03, -0.12, 3.64]]}, {"site": "Ta1", "mean": 6.78, "tensor": [[6.74, 0.46, -0.6], [0.44, 6.82, 0.11], [-1.21, 0.55, 6.78]]}, {"site": "Ta2", "mean": 6.82, "tensor": [[6.59, 0.58, 0.25], [0.88, 6.93, 0.1], [0.82, -0.28, 6.94]]}, {"site": "O1", "mean": -2.57, "tensor": [[-2.07, 0.19, -0.18], [0.04, -3.37, 0.58], [-0.11, 0.68, -2.28]]}, {"site": "O2", "mean": -2.62, "tensor": [[-1.96, 0.35, 0.07], [0.16, -3.92, 0.23], [0.07, 0.14, -1.96]]}, {"site": "O3", "mean": -2.83, "tensor": [[-2.06, 0.09, 0.01], [0.08, -1.72, -1.01], [0.02, -1.04, -4.7]]}, {"site": "O4", "mean": -2.58, "tensor": [[-3.68, -0.54, -0.14], [-0.54, -2.0, 0.01], [-0.31, -0.07, -2.07]]}, {"site": "O5", "mean": -2.59, "tensor": [[-3.63, -0.26, 0.37], [-0.23, -1.98, -0.09], [0.54, -0.04, -2.14]]}, {"site": "O6", "mean": -2.47, "tensor": [[-2.21, -0.24, 0.06], [-0.16, -2.67, 0.08], [0.1, 0.04, -2.53]]}, {"site": "O7", "mean": -2.5, "tensor": [[-2.44, -0.28, 0.07], [-0.09, -2.66, 0.05], [-0.04, 0.11, -2.4]]}]}, "ground_state": {"method": "r²SCAN", "program": "dft", "energy_above_hull_meV_per_atom": 8, "magnetic_order": "none"}, "notes_on_the_results": {"notes": ["Those differ slightly, which adds to the error of any difference between the runs, and can by itself fail a check.", "The field's k-mesh was a little too coarse. So HSE06's response is corrected by two thirds of the change that r²SCAN shows from that mesh to a converged one, since HSE06's electronic permittivity changed by about that share in our tests. Uncorrected, the mean electronic permittivity is 4.01."]}, "run_times": {"this_property": ["HSE06 single point (22 atoms, 12 k-points): 19 s on 16 vCPUs (AMD EPYC).", "HSE06 DFPT permittivity and Born charges with their ground state (22 atoms, 12 k-points): 14 min on 16 vCPUs (Intel Xeon).", "r²SCAN DFPT permittivity and Born charges with their ground state (22 atoms, 12 k-points): 1.8 min on 16 vCPUs (AMD EPYC).", "r²SCAN DFPT permittivity and Born charges with their ground state (22 atoms, 36 k-points, further k-points of its own for the field's response): 30 s on 16 vCPUs (AMD EPYC).", "Together these used 4.5 vCPU-hours."]}}